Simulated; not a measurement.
{"formula": "WC", "space_group": "P-6m2", "property": "sound speeds, the Debye temperature, and rough estimates of the thermal conductivity", "method": {"name": "Christoffel's equation for sound, starting from the crystal as relaxed in revPBE", "program": "dft", "run_in": "revPBE", "by_quantity": ["Debye temperature, longitudinal speed of sound, transverse speed of sound: revPBE, from the elastic constants"], "in_general": "The elastic constants, from strained cells in the ground state's own method, give the speeds and the Debye temperature. Cahill's model gives the conductivity of a glass, and Slack's formula a rough one for the crystal, with no scattering calculated and the anharmonicity guessed from Poisson's ratio. In our test on 51 measured crystals, with r²SCAN's elastic constants, Slack's was typically off by a factor of 2.6, either way. The ground state's own program gives the stresses. Our own scripts fit the elastic constants to them, and apply the published formulas."}, "structure": {"cell": {"a": 2.93, "c": 2.854}, "sites": [["W", "1a", 0, 0, 0], ["C", "1d", "1/3", "2/3", 0.5]], "relaxed_in": "revPBE", "starting_structure": "a measured one from the Crystallography Open Database"}, "values": {"longitudinal_sound_speed_of_a_polycrystal_in_km/s": 6.97, "shear_sound_speed_of_a_polycrystal_in_km/s": 4.25, "Debye_mean_of_the_sound_speeds_in_km/s": 4.67, "highest_sound_speed_in_any_direction_in_km/s": 7.78, "lowest_sound_speed_in_any_direction_in_km/s": 3.88, "acoustic_impedance_of_a_polycrystal_in_MRayl": 106.9, "Debye_temperature_from_the_elastic_constants_in_K": 633, "least_lattice_thermal_conductivity_at_300_K_by_Cahill's_model_in_W/(m_K)": 1.4, "lattice_thermal_conductivity_at_300_K_by_Slack's_formula_in_W/(m_K)": null}, "notes_on_the_results": {"notes": ["Sound, from the elastic constants by the DFT code's revPBE: in a polycrystal 6.97 km/s lengthwise and 4.25 in shear, from a bulk modulus of 377 GPa, a shear modulus of 276 GPa and a density of 15.32 g/cm³. Its acoustic impedance is 106.9 MRayl.", "The three waves' speeds in km/s are 6.69, 4.38 and 3.88 along a; 7.78, 4.38 and 4.38 along c. Over all directions they range from 3.88 to 7.78.", "Debye temperature: 633 K, from a mean speed of 4.67 km/s, which is over the single crystal's directions and weights the slowest waves most.", "Cahill's model gives 1.40 W/(m K) at 300 K for the conductivity that its lattice would have as a glass, which is roughly the least that it could have.", "In revPBE it is a metal, whose electrons carry and scatter heat, so Slack's estimate is left out."]}, "run_times": {"this_calculation": ["revPBE relaxation in a fixed cell for the elastic constants, 2 runs (2 atoms, 22,736 k-points, 1 step): 17 to 25 s each on 4 vCPUs (Intel Xeon).", "revPBE relaxation in a fixed cell for the elastic constants, 2 runs (2 atoms, 22,736 k-points, 3 steps): 56 to 57 s each on 16 vCPUs (Intel Xeon).", "Together these used 33 vCPU-minutes."]}}